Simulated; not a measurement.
{"formula": "TlHg2MnCl8", "space_group": "P-1", "property": "effective masses", "method": {"name": "r²SCAN+U+rVV10 without spin–orbit coupling or phonons, as the bare bands' conductivity masses, averaged over each edge's carriers at 300 K", "program": "The DFT code and BoltzTraP2 26.3.1"}, "notes": ["A carrier's mass is the harmonic mean over directions.", "The distance to the next band is the least at one k-point, among the states within 0.1 eV of the edge.", "The moments are held in their order, which a real crystal may have lost at 300 K. Another order, even of nearly the same energy, can halve or double a heavy mass.", "Values are capped at 50 mₑ. A heavier mass is only rough, and the interpolation's noise can make it far too light.", "These masses can depend strongly on the U, and with the same U two codes differed by a quarter in one of our tests. Real carriers in such a crystal may hop as small polarons, which are left out.", "The remaining notes are on the crystal's structure and ground state.", "In our tests on five chlorides and bromides, the gap in r²SCAN with a U was up to 1.5 eV too narrow.", "r²SCAN+U+rVV10 can choose the wrong magnetic order, or give one to a crystal that really has none."], "caution": "Some of these results are doubtful; see the notes after them.", "structure": {"cell": {"a": 6.331, "b": 6.133, "c": 8.783, "alpha": 112.89, "beta": 92.53, "gamma": 101.64}, "sites": [["Tl", "1a", 0, 0, 0], ["Hg", "2i", 0.4671, 0.721, 0.2261], ["Mn", "1b", 0, 0, 0.5], ["Cl", "2i", 0.0673, 0.6542, 0.2249], ["Cl", "2i", 0.2325, 0.8938, 0.6596], ["Cl", "2i", 0.2847, 0.2649, 0.4724], ["Cl", "2i", 0.506, 0.2876, 0.0897]], "relaxed_in": "r²SCAN+U+rVV10 (U = 1.7 eV on Mn)", "starting_structure": "a calculated one from the Alexandria database"}, "values": {"electron_mass_mₑ": 10, "electron_masses_by_direction_mₑ": {"at 5° from [101]": 5.5, "at 23° from [110]": 11, "at 4° from [1−1−1]": "over 50"}, "electron_density_of_states_mass_mₑ": 8.2, "effective_density_of_conduction_states_at_300_K_per_cm3": 5.9e+20, "distance_to_the_next_conduction_band_of_its_spin_eV": 1.49, "hole_mass_mₑ": 8.0, "hole_masses_by_direction_mₑ": {"at 11° from [1−11]": 5.8, "at 24° from [011]": 6.5, "at 23° from [10−1]": 20}, "hole_density_of_states_mass_mₑ": 8.4, "effective_density_of_valence_states_at_300_K_per_cm3": 6.1e+20, "distance_to_the_next_valence_band_of_its_spin_eV": 0.06}, "ground_state": {"method": "r²SCAN+U+rVV10", "program": "dft", "energy_above_hull_meV_per_atom": 65, "magnetic_order": "antiferromagnetic"}, "notes_on_the_results": {"notes": ["Electrons: 5.55 mₑ at 5° from [101], 10.9 at 23° from [110] and 64 at 4° from [1−1−1], with a harmonic mean of 10.4. Their density-of-states mass, with all bands and valleys, is 8.19 mₑ. At the edge's own wavevector, the next band of its spin lies 1.80 eV higher. Among the states within 0.1 eV of the edge, that vertical distance falls to about 1.49 eV.", "The gap of these bands, 1.23 eV, is well under HSE06's, 2.26, but HSE06 can overstate the gaps of such compounds, so either may be the nearer.", "The magnetic cell is twice as large as the crystal's primitive cell. That folds the bands, so the next band can be the same one, brought from another wavevector.", "The remaining notes are on the crystal's structure and ground state.", "The crystal's relaxation moved far from the starting structure."], "on_the_method": {"known_error": "We have no test on magnets or on bands as narrow as its electrons' and holes', whose masses depend strongly on the functional and the U, and whose real carriers often hop as small polarons."}}, "run_times": {"this_property": ["r²SCAN+U+rVV10 single point with band energies, 5 runs (24 atoms, 72 k-points, spin-polarised): from 26 s (bands at 50 k-points) to 4.6 min (bands at 280 k-points) on 16 vCPUs, summing to 13 min.", "BoltzTraP2, band interpolation and Boltzmann transport (24 atoms, 16 bands, 294 irreducible k-points): 3 s on 4 vCPUs (AMD EPYC).", "Together these used 3.4 vCPU-hours."]}}